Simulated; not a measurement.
{"material": "amorphous Si₅Te₇₇Se₁₈", "family": "selector and phase-change alloys", "design": {"base": "Te", "second": "Si", "second_percent": 5, "third": "Se", "third_percent": 18, "fourth": null, "fourth_percent": 0}, "nominal_atomic_percent": {"Se": 18.0, "Si": 5.0, "Te": 77.0}, "method": "One cell of this glass. A learned potential (a NEP) made a melt of about 100 atoms at 1400 K. The DFT code then cooled it on r²SCAN+rVV10's own forces, from 1200 to 300 K at 14 K/ps under 0.3 GPa, at Γ, with large-core PAW datasets, a cutoff of 300 eV, a smearing of 0.15 eV, steps of 7 fs and a loose convergence of the electrons. It then relaxed the atoms and the volume at 0 K, with its usual datasets. One cell's values scatter about the glass's. The load was chosen to bring six trial glasses near their measured densities when a learned potential cooled them. So fast a quench leaves more disorder than a real glass has, and the composition may really crystallise or unmix. The DFT code calculated the cells in r²SCAN+rVV10 at Γ, without spin. A cell counts as relaxed if no force is over 0.15 eV/Å. A learned potential proposes how the ions follow a strain or a field, and directions in which it slides are pinned. That can leave one cell's modulus a fifth too high. The moduli are Voigt's averages, an upper bound. Neighbours are counted within 0.4 Å of the sum of their covalent radii but not across four-membered rings, and their means are over the atoms. The mean bond length averages each kind of bond's median. The formation energy is from the elements' crystals, in the same build and at the same cutoff but on their own k-meshes, with no correction. The electrons' responses are plain r²SCAN's. ε∞ and the Born charges are by perturbation theory, on a shifted 2×2×2 mesh. The spectrum is the DFT code's, of independent electrons on a 2×2×2 mesh, with the empty bands raised by HSE06's shift. Tauc's line is fitted where α is 100,000 to 400,000 per cm. The index is at 1550 nm, from that spectrum alone. The index leaves out the defects' absorption, below the Tauc gap or under 0.25 eV in r²SCAN. From that cut up to the foot of the range of Tauc's fit, or to 0.2 eV above the cut if that is higher, ε₂ is capped by a curve of Tauc's form, (1 − cut/E)², which is scaled to meet the spectrum there, so that ε₂ falls to zero with no step. That shape is a choice. The cut, and the share of ε₂ that the cap keeps, are the whole glass's. A nearly gapless cell's index can be a fifth from the others'. In plain r²SCAN this cell's gap is 0.47 eV at Γ, but 0.02 eV on the spectrum's mesh, so a gap at Γ overstates its band gap.", "check_against_measurements": "None of these values has been checked against measurements.", "atoms_in_the_cell": {"Se": 18, "Si": 5, "Te": 77}, "density_g_per_cm3": 5.246, "youngs_modulus_gpa": null, "mean_coordination": 2.26, "mean_bond_length_angstrom": 2.709, "formation_energy_ev_per_atom": 0.058, "refractive_index": 4.265, "tauc_gap_ev": 0.619, "bulk_modulus_gpa": null, "shear_modulus_gpa": null, "hse06_gap_between_levels_at_gamma_ev": 0.621, "failures": ["It gave no response to a field. Its gap in r²SCAN is under 0.25 eV, at Γ or on a 2×2×2 mesh, which is too narrow for a response to a field."], "structure_relaxed_by_dft": {"cubic_cell_side_angstrom": 15.332, "positions_angstrom": {"Se": [[7.965, 4.903, 4.365], [8.846, 0.103, 7.689], [4.953, 1.45, 13.374], [1.446, 8.684, 7.308], [5.442, 9.743, 2.922], [6.38, 4.879, 9.046], [10.006, 3.222, 10.279], [1.576, 7.778, 3.42], [10.988, 7.136, 4.139], [7.1, 10.189, 11.92], [10.322, 4.91, 7.139], [0.732, 0.944, 2.089], [5.728, 6.062, 1.769], [4.743, 4.618, 12.388], [5.284, 9.371, 8.706], [9.657, 0.789, 5.556], [1.481, 4.589, 0.876], [2.241, 10.682, 9.903]], "Si": [[6.466, 9.891, 6.815], [10.183, 5.171, 4.874], [7.894, 5.869, 2.284], [6.011, 11.066, 10.057], [6.31, 3.832, 11.018]], "Te": [[10.748, 0.764, 10.721], [6.32, 12.41, 6.368], [1.841, 5.241, 3.915], [1.284, 15.309, 9.201], [5.745, 11.097, 0.244], [2.681, 8.566, 0.656], [13.77, 12.501, 7.709], [9.773, 9.248, 9.25], [1.511, 1.946, 12.948], [11.098, 12.319, 8.153], [9.024, 4.41, 0.499], [3.742, 10.12, 13.794], [3.236, 5.897, 9.75], [8.188, 14.026, 13.517], [10.207, 0.594, 13.429], [3.936, 12.352, 10.866], [10.2, 15.312, 1.404], [7.76, 9.079, 15.179], [5.185, 0.095, 2.541], [14.79, 4.008, 10.175], [7.114, 1.795, 1.542], [4.602, 12.04, 3.802], [11.604, 4.741, 1.387], [9.222, 6.956, 10.628], [2.453, 2.992, 6.826], [15.317, 1.98, 4.32], [7.583, 12.69, 9.032], [14.012, 13.626, 14.117], [14.405, 4.578, 3.886], [10.979, 12.451, 10.959], [11.971, 2.865, 7.218], [2.068, 6.046, 7.102], [2.321, 2.589, 9.759], [4.717, 14.535, 14.563], [7.576, 2.431, 8.2], [0.837, 12.852, 5.076], [9.893, 11.976, 14.128], [1.839, 14.382, 14.546], [13.615, 9.937, 4.554], [13.717, 15.261, 6.789], [5.622, 3.344, 15.182], [1.254, 9.399, 12.0], [11.877, 9.341, 0.495], [1.012, 4.908, 13.585], [12.8, 6.19, 13.311], [5.828, 0.881, 5.186], [12.995, 2.557, 14.703], [3.365, 13.988, 7.972], [14.236, 10.846, 15.13], [0.903, 6.755, 10.859], [11.659, 14.645, 5.034], [12.93, 0.642, 1.345], [14.482, 8.143, 2.655], [8.756, 8.814, 6.706], [14.242, 1.046, 12.599], [14.517, 9.16, 8.406], [12.703, 8.223, 6.54], [8.597, 3.945, 12.261], [1.974, 11.878, 0.607], [15.08, 12.291, 2.393], [10.82, 8.213, 13.498], [6.244, 6.917, 14.384], [12.606, 5.95, 10.56], [2.74, 2.447, 1.339], [2.62, 10.656, 5.313], [14.363, 4.311, 7.393], [11.514, 3.263, 3.776], [6.561, 7.729, 11.57], [4.913, 3.419, 5.676], [13.108, 10.774, 11.499], [0.435, 7.628, 14.688], [2.966, 14.734, 5.258], [15.06, 12.699, 11.719], [9.089, 8.13, 2.411], [6.316, 1.332, 10.436], [5.077, 8.466, 5.247], [10.379, 12.599, 1.501]]}}, "notes_on_the_results": {"why_null": "Values of youngs_modulus_gpa, bulk_modulus_gpa and shear_modulus_gpa that aren't known to be sound are left out."}, "run_times": ["melt and quench on a learned NEP in LAMMPS, and an anneal on PET-MAD-S 1.6, of which only 4 hot melts are used here, 6 runs (100 atoms): 931 to 2,088 s each on 4 vCPUs (AMD EPYC).", "r²SCAN+rVV10 dynamics in the DFT code, for one of a quench's four stages, 16 runs (100 atoms): 284 to 394 s each on one H100.", "r²SCAN+rVV10 relaxation, 4 runs (100 atoms): 229 to 335 s each on 8 vCPUs (Intel Xeon).", "r²SCAN optical spectrum and HSE06 levels in the DFT code, 4 runs (100 atoms): 173 to 464 s each on 16 vCPUs (AMD EPYC, Intel Xeon).", "r²SCAN+rVV10 elastic constants in the DFT code, with the ions' moves proposed by the learned potential PET-MAD-S 1.6, 4 runs (100 atoms): 348 to 562 s each on 16 vCPUs (AMD EPYC, Intel Xeon).", "r²SCAN response to a field in the DFT code, 3 runs (100 atoms): 26 to 36 s each on one H100.", "r²SCAN+rVV10 force constants in the DFT code, along moves proposed by the learned potential PET-MAD-S 1.6, 3 runs (100 atoms): 179 to 229 s each on 16 vCPUs (AMD EPYC, Intel Xeon)."]}